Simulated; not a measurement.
{"formula": "PdPt3Te8", "space_group": "C2/m", "property": "orbital make-up of the electronic states", "method": {"name": "r²SCAN+rVV10, with Löwdin's projections of the states", "program": "our DFT code", "known_error": "In our tests on 61 crystals, our DFT code and VASP agreed within 0.05 eV on a centre and 1 point on a share nine times in ten, but another choice of orbitals often changes a share by 10 to 60% of itself, and typically moves a centre by 0.1 eV, or by 0.3 for an early metal's d and 0.7 for a metal's p."}, "notes": ["Our DFT code projects the states on free atoms' orbitals, made orthogonal by Löwdin's method, and our own script averages over energy, so counts and shares are approximate.", "A shell's centre is the mean energy of the middle 80% of its filled states, over all its element's atoms, and its marks are the means around their 10% and 90% points. Its count includes its share of the bonds, so a formally empty shell has one too.", "Energies are from the Fermi level, and states are counted down to −12 eV, or −17 for Te 5s and Te 5p. A shell may have gaps between its marks, so its centre is a mean and needn't be a level. Weight in a distant band can pull a mark far out, and the centre too.", "Densities of states are of both spins, and are converged to about 5%, except beside narrow peaks and in dips. Those at the Fermi level are averaged over about 0.1 eV, so beside a steep edge they take in its tail.", "The rest of the states lies in shells that aren't named, such as most elements' outer s, or in no orbital, as between the atoms. Most metals' empty p shells aren't projected on, so their neighbours' counts and shares take in part of that weight.", "These states are calculated without spin–orbit coupling, which would split Pt 5d and Te 5p."], "values": {"filled_shells": {"Pd 4d": {"electrons_per_atom": 9.1, "centre_eV": -3.83, "lower_mark_eV": -5.5, "upper_mark_eV": -2.3}, "Pt 5d": {"electrons_per_atom": 8.8, "centre_eV": -4.26, "lower_mark_eV": -6.0, "upper_mark_eV": -2.4}, "Te 5s": {"electrons_per_atom": 1.9, "centre_eV": -11.93, "lower_mark_eV": -13.3, "upper_mark_eV": -6.7}, "Te 5p": {"electrons_per_atom": 4.1, "centre_eV": -3.79, "lower_mark_eV": -6.4, "upper_mark_eV": -1.1}}, "states_at_the_fermi_level_per_eV_per_atom": 0.43, "mean_states_per_eV_per_atom_in_ranges_from_the_fermi_level": {"−1.5 to 0 eV": 0.39, "−0.3 to 0 eV": 0.31, "0 to 0.3 eV": 0.46, "0 to 1.5 eV": 0.53}, "shares_at_the_fermi_level_percent": {"Te 5p": 64, "Pt 5d": 16, "Pd 4d": 9, "Te 5s": 5, "the rest": 5}, "states_at_the_fermi_level_per_eV_per_atom_of_its_element": {"Pd 4d": 0.48, "Pt 5d": 0.27, "Te 5s": 0.035, "Te 5p": 0.41}}, "structure": {"cell": {"a": 10.484, "b": 8.088, "c": 8.743, "beta": 126.67}, "sites": [["Pd", "2a", 0, 0, 0], ["Pt", "2b", 0, 0.5, 0], ["Pt", "4f", 0.25, 0.25, 0.5], ["Te", "4i", 0.0355, 0, 0.3398], ["Te", "4i", 0.4615, 0, 0.6654], ["Te", "8j", 0.2122, 0.2501, 0.1669]], "relaxed_in": "r²SCAN+rVV10", "starting_structure": "a calculated one from the Alexandria database"}, "ground_state": {"method": "r²SCAN+rVV10", "program": "our DFT code", "energy_above_hull_meV_per_atom": 1, "magnetic_order": "none"}, "notes_on_the_results": {"notes": ["Within 1.5 eV of the Fermi level the density of states, per eV and atom and averaged over about 0.1 eV, is highest (0.65) at the upper end of that range. Within 1.5 eV of the Fermi level it is lowest (0.22) at −0.40 eV."]}, "run_times": {"this_property": ["Our DFT code, r²SCAN+rVV10 single point with density of states (12 atoms, 6×6×6 k-mesh, 11×11×11 k-mesh for the density of states): 81 s on 16 vCPUs (AMD EPYC)."]}}